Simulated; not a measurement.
{"series": "Loss of a proton from Pb(II) with 1 × L-tartrate, at a net charge of q", "what_changes": "the net charge q, by protons", "about": "These values are gathered from the members' own records, and the series may have further members that aren't given here. A pair of members is compared in the methods that have both. The methods disagree on it if two put it in opposite orders, each by more than any stated margin, and it's otherwise too close to tell if one is within that margin. Signs are counted likewise. A percentage is null where the mean size is within the margin. Agreement between methods doesn't show that they're right.", "quantities": [{"quantity": "pKa, with 12 outer waters", "methods_and_checks": ["Single points in def2-TZVPD and SMD water, with any CCSD(T) in a local approximation (DLPNO) and near its basis limit, on B3LYP-D4's structures and vibrations of the lowest forms that a learned potential proposed, at 25 °C. Any CCSD(T) has ωB97M-V's outer waters. All methods share their arrangements, which scatter by about 6 kJ/mol a solute, so small differences between members may be chance. Against 183 pKa values of complexes and oxoacids that were measured, or follow from measured constants, ωB97M-V's values with 12 outer waters were 1.6 powers of ten off on average (26% of their mean size), with a mean error of −0.3. The other methods' average misses were: PBE0-D3(BJ) 2.2, r²SCAN-D4 2.6, CCSD(T) 2.1 (on 81). Between like-charged cases that differ only in the ion or the ligand, the 1548 changes were off by 55% of their measured mean size, and 90% of the 1221 of a power of ten or more had the right sign. Within one oxidation state, the 563 changes were off by 80% of their measured mean size, and 85% of the 362 of a power of ten or more had the right sign. The check of ωB97M-V, whose marks were 2 powers of ten, 50% and 85%, was missed. "], "members": [{"member": "q = +1", "note": "[Pb(C₄H₅O₆)(H₂O)₃]⁺ ⇌ [Pb(C₄H₄O₆)(H₂O)₂] + H₂O + H⁺.", "ωB97M-V": -0.6, "PBE0-D3(BJ)": -3.4, "r²SCAN-D4": -2.6}, {"member": "q = 0", "note": "[Pb(C₄H₄O₆)(H₂O)₂] ⇌ [Pb(C₄H₃O₆)(H₂O)₂]⁻ + H⁺.", "ωB97M-V": 4.7, "PBE0-D3(BJ)": 5.6, "r²SCAN-D4": 3.9}], "agreement": {"margin": 0.5, "all methods": {"on_each_member's_sign": {"agree": 2, "disagree": 0}, "on_each_pair's_order": {"agree": 1, "disagree": 0}}, "PBE0-D3(BJ) against ωB97M-V": {"on_each_member's_sign": {"agree": 2, "disagree": 0}, "on_each_pair's_order": {"agree": 1, "disagree": 0}, "mean_difference": -0.95, "mean_absolute_difference_as_percent_of_the_mean_size": 69.8, "mean_absolute_difference_in_changes_between_members_as_percent_of_their_mean_size": 69.8}, "r²SCAN-D4 against ωB97M-V": {"on_each_member's_sign": {"agree": 2, "disagree": 0}, "on_each_pair's_order": {"agree": 1, "disagree": 0}, "mean_difference": -1.4, "mean_absolute_difference_as_percent_of_the_mean_size": 52.8, "mean_absolute_difference_in_changes_between_members_as_percent_of_their_mean_size": 22.6}}}, {"quantity": "pKa, with no outer waters", "methods_and_checks": ["Single points in def2-TZVPD and SMD water, with any CCSD(T) in a local approximation (DLPNO) and near its basis limit, on B3LYP-D4's structures and vibrations of the lowest forms that a learned potential proposed, at 25 °C. Each species' form was chosen by ωB97M-V, allowing for outer waters, and so needn't be its lowest without them, or in another method. Against 184 pKa values of complexes and oxoacids that were measured, or follow from measured constants, ωB97M-V's values with no outer waters were 3.7 powers of ten off on average (61% of their mean size), with a mean error of −1.6. The other methods' average misses were: PBE0-D3(BJ) 3.7, r²SCAN-D4 3.6, LC-ωPBE-D3(BJ) 3.8, CCSD(T) 4.3 (on 98). Between like-charged cases that differ only in the ion or the ligand, the 1583 changes were off by 91% of their measured mean size, and 87% of the 1256 of a power of ten or more had the right sign. Within one oxidation state, the 564 changes were off by 118% of their measured mean size, and 85% of the 363 of a power of ten or more had the right sign. The check of ωB97M-V, whose marks were 2 powers of ten, 50% and 85%, was missed. "], "members": [{"member": "q = +1", "note": "[Pb(C₄H₅O₆)(H₂O)₄]⁺ ⇌ [Pb(C₄H₄O₆)(H₂O)] + 3 H₂O + H⁺.", "ωB97M-V": -3.5, "PBE0-D3(BJ)": -0.5, "r²SCAN-D4": -0.7, "LC-ωPBE-D3(BJ)": -2.5}, {"member": "q = 0", "note": "[Pb(C₄H₄O₆)(H₂O)] ⇌ [Pb(C₄H₃O₆)(H₂O)]⁻ + H⁺.", "ωB97M-V": 7.3, "PBE0-D3(BJ)": 9.4, "r²SCAN-D4": 7.7, "LC-ωPBE-D3(BJ)": 10.0, "CCSD(T)": 8.8}], "agreement": {"margin": 0.5, "all methods": {"on_each_member's_sign": {"agree": 1, "disagree": 0, "too_close_to_tell": 1}, "on_each_pair's_order": {"agree": 1, "disagree": 0}}, "PBE0-D3(BJ) against ωB97M-V": {"on_each_member's_sign": {"agree": 1, "disagree": 0, "too_close_to_tell": 1}, "on_each_pair's_order": {"agree": 1, "disagree": 0}, "mean_difference": 2.55, "mean_absolute_difference_as_percent_of_the_mean_size": 47.2, "mean_absolute_difference_in_changes_between_members_as_percent_of_their_mean_size": 8.3}, "r²SCAN-D4 against ωB97M-V": {"on_each_member's_sign": {"agree": 2, "disagree": 0}, "on_each_pair's_order": {"agree": 1, "disagree": 0}, "mean_difference": 1.6, "mean_absolute_difference_as_percent_of_the_mean_size": 29.6, "mean_absolute_difference_in_changes_between_members_as_percent_of_their_mean_size": 22.2}, "LC-ωPBE-D3(BJ) against ωB97M-V": {"on_each_member's_sign": {"agree": 2, "disagree": 0}, "on_each_pair's_order": {"agree": 1, "disagree": 0}, "mean_difference": 1.85, "mean_absolute_difference_as_percent_of_the_mean_size": 34.3, "mean_absolute_difference_in_changes_between_members_as_percent_of_their_mean_size": 15.7}}}]}